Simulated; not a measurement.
{"formula": "GaPSe2S2", "space_group": "P222", "property": "electronic permittivity and Born charges", "method": {"name": "HSE06 perturbation theory, with the ions held, on the structure from r²SCAN+rVV10", "program": "dft", "known_error": "In our tests of HSE06 on 19 crystals without moments, the electronic permittivity was typically 2% from the measured one, and at worst 35% too low."}, "notes": ["The indices and the reflectance, at normal incidence, hold well below the gap and above the vibrations, and the polarisability is by Clausius and Mossotti's relation. A single permittivity is a mean over directions, and the single index and the reflectance follow from the mean electronic permittivity. The principal indices are listed lowest first, and the birefringence is their spread.", "Tensors have x along a and y in the plane of a and b, and a Born tensor is that of the atom at its site's listed position, with a row for each direction of the field. An element's sites are numbered in the structure's order.", "The structure's stability wasn't tested in HSE06.", "The remaining notes are on the crystal's structure and ground state.", "The gap in r²SCAN+rVV10 is typically 20 to 30% too narrow, by our tests."], "values": {"electronic_permittivity": 4.54, "refractive_index": 2.13, "principal_refractive_indices": [2.039, 2.142, 2.21], "birefringence": 0.171, "reflectance_below_the_gap": 0.131, "electronic_polarisability_Å3_per_formula_unit": 20.8, "electronic_permittivity_tensor": [[4.59, 0, 0], [0, 4.89, 0], [0, 0, 4.16]], "born_charges_e": [{"site": "Ga1", "mean": 2.31, "tensor": [[4.26, 0, 0], [0, 1.1, 0], [0, 0, 1.58]]}, {"site": "Ga2", "mean": 2.14, "tensor": [[1.05, 0, 0], [0, 3.96, 0], [0, 0, 1.41]]}, {"site": "P1", "mean": 2.37, "tensor": [[3.94, 0, 0], [0, 1.24, 0], [0, 0, 1.94]]}, {"site": "P2", "mean": 2.15, "tensor": [[1.08, 0, 0], [0, 4.34, 0], [0, 0, 1.03]]}, {"site": "Se", "mean": -1.08, "tensor": [[-0.6, -0.06, -0.33], [-0.07, -1.99, -0.1], [-0.37, 0.05, -0.63]]}, {"site": "S", "mean": -1.17, "tensor": [[-1.98, 0.26, -0.24], [0.12, -0.67, 0.15], [-0.08, 0.3, -0.86]]}]}, "structure": {"cell": {"a": 5.777, "b": 6.03, "c": 9.221}, "sites": [["Ga", "1a", 0, 0, 0], ["Ga", "1f", 0.5, 0, 0.5], ["P", "1b", 0.5, 0, 0], ["P", "1h", 0.5, 0.5, 0.5], ["Se", "4u", 0.2748, 0.2729, 0.3729], ["S", "4u", 0.2764, 0.1969, 0.8806]], "relaxed_in": "r²SCAN+rVV10", "starting_structure": "a calculated one, made by putting other elements into a structure from the Materials Project or the Crystallography Open Database and relaxing it with the learned potential PET-OMat"}, "ground_state": {"method": "r²SCAN+rVV10", "program": "dft", "energy_above_hull_meV_per_atom": 54, "magnetic_order": "none"}, "run_times": {"this_property": ["HSE06 single point (12 atoms, 18 k-points): 17 s on 16 vCPUs (Intel Xeon).", "HSE06 DFPT permittivity and Born charges with their ground state (12 atoms, 18 k-points, further k-points of its own for the field's response): 2.2 min on 16 vCPUs (Intel Xeon).", "Together these used 40 vCPU-minutes."]}}